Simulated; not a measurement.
{"formula": "KZnAlF6", "space_group": "Pnma", "property": "Bader charges", "method": {"name": "r²SCAN, with Bader's analysis of the density", "program": "our DFT code", "known_error": "In our tests on over 100 crystals, our DFT code's and VASP's mean charges of an element differed by 0.01 e in the median, and by about 0.3 e at most, in perchlorates, where our DFT code's match a calculation with all the electrons."}, "notes": ["Sites are numbered by element in the order of the structure's list, and are given only where an element's atoms differ by 0.05 e or more.", "A Bader charge is not an oxidation state: in a salt it's usually smaller, and in an alloy it also counts how the atoms share the space.", "Our own script averages the atoms' charges, and gives any maximum of the density on a bond between two like atoms of a non-metal or metalloid to those atoms.", "The remaining notes are on the crystal's structure and ground state.", "The gap of a halide in r²SCAN is typically 25 to 35% too narrow, by our tests."], "values": {"mean_charges_e": {"K": 0.92, "Zn": 1.53, "Al": 2.64, "F": -0.85}, "charges_of_unlike_sites_e": {"F1": -0.9, "F2": -0.77, "F3": -0.86, "F4": -0.85}, "mean_basin_volumes_Å3": {"K": 20.6, "Zn": 8.6, "Al": 3.0, "F": 13.8}}, "structure": {"cell": {"a": 6.815, "b": 7.013, "c": 9.671}, "sites": [["K", "4c", 0.0106, 0.25, 0.3814], ["Zn", "4c", 0.1921, 0.25, 0.7299], ["Al", "4a", 0, 0, 0], ["F", "4c", 0.0646, 0.25, 0.0181], ["F", "4c", 0.425, 0.25, 0.844], ["F", "8d", 0.1103, 0.5036, 0.8315], ["F", "8d", 0.2337, 0.5591, 0.075]], "relaxed_in": "r²SCAN", "starting_structure": "a calculated one from the Open Quantum Materials Database"}, "ground_state": {"method": "r²SCAN", "program": "our DFT code", "energy_above_hull_meV_per_atom": 0, "magnetic_order": "none"}, "notes_on_the_results": {"notes": ["The remaining notes are on the crystal's structure and ground state.", "The crystal's relaxation began in space group P2_1/c with 36 atoms in the primitive cell, and ended within 0.03 Å of the higher symmetry of space group Pnma."]}, "run_times": {"this_property": ["Our DFT code, r²SCAN single point with Bader charges (36 atoms, 96 k-points): 28 s on 16 vCPUs (Intel Xeon)."]}}